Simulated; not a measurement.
{"formula": "Pb3P2S8", "space_group": "P2_13", "property": "band gap under pressure", "method": {"name": "r²SCAN+rVV10, from cells of slightly less and more volume with the shape and atoms relaxed, at 0 K", "program": "dft", "known_error": "In our tests of r²SCAN on nine mostly stiff crystals without moments, the gap's dE/d ln V was on average 1.0 eV from the measured one and its dE/dP 7 meV per GPa, though a soft crystal's error per GPa can be many times that."}, "notes": ["The slopes leave out spin–orbit coupling, which can change them.", "The remaining notes are on the crystal's structure and ground state.", "The gap in r²SCAN+rVV10 is typically 20 to 30% too narrow, by our tests.", "With spin–orbit coupling a gap in r²SCAN+rVV10 is usually too narrow, so it needn't be nearer the real one than the gap without."], "caution": "The crystal's structure or ground state is in some doubt; see the notes after the results.", "structure": {"cell": {"a": 10.931}, "sites": [["Pb", "12b", 0.0071, 0.2753, 0.8878], ["P", "4a", 0.4014, 0.4014, 0.4014], ["P", "4a", 0.6765, 0.6765, 0.6765], ["S", "4a", 0.2936, 0.2936, 0.2936], ["S", "4a", 0.7864, 0.7864, 0.7864], ["S", "12b", 0.0081, 0.745, 0.342], ["S", "12b", 0.0197, 0.701, 0.0377]], "relaxed_in": "r²SCAN+rVV10", "starting_structure": "a calculated one from the Materials Project"}, "values": {"gap_slope_with_pressure_meV_per_GPa": -59.1, "gap_slope_with_log_volume_eV": 1.5, "least_direct_gap_slope_with_log_volume_eV": 1.38, "hydrostatic_bulk_modulus_GPa": 25.5}, "ground_state": {"method": "r²SCAN+rVV10", "program": "dft", "energy_above_hull_meV_per_atom": 0, "band_gap_eV": 2.47, "band_gap_with_spin_orbit_eV": 2.07, "magnetic_order": "none"}, "notes_on_the_results": {"notes": ["With 2% less and more volume (steps of 0.02 in ln V), and the shape and atoms relaxed, the pressure changes by +0.56 and −0.46 GPa, which is a bulk modulus of 25.5 GPa.", "The r²SCAN+rVV10 gap changes by −31 meV when squeezed and by +29 meV when stretched, so dE/d ln V is 1.50 eV and dE/dP is −59.1 meV per GPa.", "The least direct gap changes by −29 meV when squeezed and by +27 meV when stretched, so its dE/d ln V is 1.38 eV and its dE/dP is −54.3 meV per GPa.", "The remaining notes are on the crystal's structure and ground state.", "The ground state's band edges weren't searched for again with spin–orbit coupling, so its gap with that may be too wide."]}, "run_times": {"this_property": ["r²SCAN+rVV10 relaxation in a fixed cell, 3 runs (52 atoms, 32 k-points): from 15 s (1 step) to 59 s (7 steps) on 16 vCPUs (AMD EPYC), summing to 2.0 min.", "r²SCAN+rVV10 single point with band energies, 3 runs (52 atoms, bands at 28 k-points): from 32 s (2×2×2 k-mesh) to 49 s (3×3×3 k-mesh) on 16 vCPUs (AMD EPYC), summing to 2.1 min.", "Together these used 66 vCPU-minutes."]}}